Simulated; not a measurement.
{"reaction": "GaBr2 → GaBr + Br", "what": "Loss of Br from gallium dibromide as a radical, in the gas", "about": "Each species is calculated as one uncharged molecule in vacuum, in its lowest form found, whatever its form in a real solid, liquid or vapour. Molecules are chosen to fill series, and some have never been made.", "series": ["Loss of Br from MBr2 as a radical, in the gas", "Loss of X from GaX2 as a radical, in the gas", "Loss of Br from GaBrₙ as a radical, in the gas"], "method": {"program": "The DFT code, in Gaussian basis sets, with all electrons and scalar relativity (X2C).", "structures": "Shapes, conformers and spins were searched with the learned potential OrbMol-v2. The lowest few of each spin were then relaxed in PBE0-D3(BJ), which also gave the harmonic vibrations. That used x2c-TZVPPall on C and H, and the energies' basis on other atoms.", "energies": "Single points on those structures, each with a search for lower electronic states, in x2c-TZVPPall (quadruple zeta from K on) with added diffuse functions, and with no counterpoise correction. Open shells are unrestricted, and so is a singlet where that lowers it. Each species has the spin that is lowest in ωB97M-V, which is the main method. ωB97M(2) is a double hybrid.", "CCSD(T)": "On restricted Hartree–Fock orbitals, in x2c-TZVPPall, plus MP2's change on going to x2c-QZVPPall with added diffuse functions. Hf to Hg instead have cc-pwCVTZ-PP and cc-pwCVQZ-PP, with core potentials. The valence is correlated, with any shells just under it, and the rest is frozen. It isn't extrapolated to a complete basis.", "thermal_terms": "An ideal gas at 1 bar, of rigid rotors with PBE0-D3(BJ)'s unscaled harmonic vibrations. The entropy of modes under about 100 cm⁻¹ is damped by Grimme's formula. Only one conformer counts, so entropies and free energies of floppy molecules are rough. All the methods share these terms, and the spin–orbit shift.", "charges_and_bond_orders": "Intrinsic charges and spin populations come from the DFT code's own form of intrinsic atomic orbitals, and bond orders are Wiberg–Mayer indices in similar orbitals.", "spin_orbit_coupling": "Only degenerate radicals' first-order lowering is counted, from their PBE0 orbitals, or for a free atom from the DFT code's built-in PBE atom."}, "check_against_measurements": "This reaction counts as unchecked, as the check had too few cases like it. On 36 measured main-group bond enthalpies (nearly all to H, halogens or alkyls, and none of them to Ga or In), ωB97M-V is off by a mean of 10 kJ/mol (3.1%), and passes the marks that were set beforehand.", "check_of_the_search": "Of 139 random reactions that were searched again, with 2.5 times the effort and other random starts, 0 of 263 species and 2 of 32 saddles came out over 4 kJ/mol lower. The largest fall in a barrier was 41 kJ/mol (13%). The reaction enthalpies moved by a mean of 0.1 kJ/mol (0.04%). That leaves out 1 whose repeat hadn't ended.", "products_less_reactants": {"enthalpy_at_298_K_kJ_per_mol": {"ωB97M-V": 137.1, "PBE0-D3(BJ)": 160.0, "r²SCAN-D4": 172.3, "ωB97M(2)": 146.0, "CCSD(T)": 136.8}, "agreement": "The 5 values agree on its sign. They span 35 kJ/mol, or 26% of ωB97M-V's.", "its_parts_kJ_per_mol": {"ωB97M-V electronic energy": 153.0, "spin–orbit shift": -15.4, "PBE0-D3(BJ) zero-point energy": -2.2, "heating to 298 K": 1.8}, "PBE0-D3(BJ)_entropy_at_298_K_J_per_mol_K": 103, "ωB97M-V_Gibbs_energy_at_1_bar_kJ_per_mol": {"298 K": 106, "500 K": 85, "700 K": 63}, "D3(BJ)_dispersion's_part_of_PBE0's_value_kJ_per_mol": 4.3}, "the_broken_bond_in_PBE0-D3(BJ)": {"ligand": "Br", "distances_Å": {"Ga–Br": 2.308}, "bond_order": 1.1, "relaxed_force_constant_N_per_m": 168, "ligand's_intrinsic_charge_e": -0.22, "ligand's_Bader_charge_e": -0.48, "electronic_energy_to_part_the_unrelaxed_fragments_kJ_per_mol": 177, "their_relaxation_afterwards_kJ_per_mol": {"the rest": -2, "the ligand": 0}}, "ceilings_on_the_rate": {"method": "A rough ceiling, as no path was searched: the equilibrium constant, times the rate at which the two products would rejoin if every collision of hard spheres 5 Å across did so, and at most kT/h. A barrier to rejoining, a change of spin or the need to line up makes the real rate lower, perhaps by powers of ten. It's the forward rate alone, in the high-pressure limit, so a small molecule at a reactor's pressure can be far slower, and a surface far faster. The rates aren't checked against measurements, and an error of 10 kJ/mol changes one 8-fold at 300 °C. The methods share their entropies, whose error can be tenfold too, and isn't in the spread.", "200 °C": {"log10_of_the_rate_per_s": {"ωB97M-V": 0.1, "PBE0-D3(BJ)": -2.5, "r²SCAN-D4": -3.8, "ωB97M(2)": -0.9, "CCSD(T)": 0.1}, "spread_across_methods_in_powers_of_ten": 3.9, "in_ωB97M-V": {"set_by": "the products' parting", "ΔH_kJ_per_mol": 137, "log10_of_the_prefactor_of_exp(−ΔH/RT)_per_s": 15.2}}, "300 °C": {"log10_of_the_rate_per_s": {"ωB97M-V": 2.7, "PBE0-D3(BJ)": 0.6, "r²SCAN-D4": -0.5, "ωB97M(2)": 1.9, "CCSD(T)": 2.7}, "spread_across_methods_in_powers_of_ten": 3.2, "in_ωB97M-V": {"set_by": "the products' parting", "ΔH_kJ_per_mol": 137, "log10_of_the_prefactor_of_exp(−ΔH/RT)_per_s": 15.2}}, "400 °C": {"log10_of_the_rate_per_s": {"ωB97M-V": 4.5, "PBE0-D3(BJ)": 2.8, "r²SCAN-D4": 1.8, "ωB97M(2)": 3.8, "CCSD(T)": 4.6}, "spread_across_methods_in_powers_of_ten": 2.8, "in_ωB97M-V": {"set_by": "the products' parting", "ΔH_kJ_per_mol": 137, "log10_of_the_prefactor_of_exp(−ΔH/RT)_per_s": 15.2}}}, "species": [{"species": "GaBr2", "name": "gallium dibromide", "formula": "Br2Ga", "spin": "doublet", "⟨S²⟩_in_ωB97M-V": 0.755, "starts_relaxed": {"by the learned potential": 8, "by DFT, until clearly higher": 3}, "in_PBE0-D3(BJ)": {"bonds_to_the_centre": [{"ligand": "Br", "count": 2, "distances_Å": {"Ga–Br": 2.308}, "bond_order": 1.1, "relaxed_force_constant_N_per_m": 168, "ligand's_intrinsic_charge_e": -0.22}], "angles_degrees": {"Br–Ga–Br": [121]}, "centre's_charge_e": {"intrinsic": 0.43, "Bader": 0.96}, "centre's_intrinsic_spin_population": 0.63, "dipole_moment_D": 1.49, "highest_filled_level_eV": -6.88, "orbital_gap_eV": 2.73, "zero_point_energy_kJ_per_mol": 3.8, "entropy_at_298_K_J_per_mol_K": 324, "strongest_harmonic_infrared_bands_[cm⁻¹,km/mol]": [[244, 11], [308, 68]], "atoms_Å": "Ga 0.000 0.000 0.000; Br 1.708 -1.542 -0.178; Br -0.503 0.976 2.030"}}, {"species": "GaBr", "name": "gallium monobromide", "formula": "BrGa", "spin": "singlet", "spins_tried": ["singlet", "triplet"], "starts_relaxed": {"by the learned potential": 14, "by DFT, until clearly higher": 2}, "in_PBE0-D3(BJ)": {"bonds_to_the_centre": [{"ligand": "Br", "count": 1, "distances_Å": {"Ga–Br": 2.367}, "bond_order": 1.15, "relaxed_force_constant_N_per_m": 148, "ligand's_intrinsic_charge_e": -0.32}], "centre's_charge_e": {"intrinsic": 0.32, "Bader": 0.61}, "dipole_moment_D": 2.59, "highest_filled_level_eV": -7.37, "orbital_gap_eV": 5.61, "zero_point_energy_kJ_per_mol": 1.6, "entropy_at_298_K_J_per_mol_K": 252, "strongest_harmonic_infrared_bands_[cm⁻¹,km/mol]": [[260, 57]], "atoms_Å": "Ga 0.000 0.000 0.000; Br -1.954 0.630 1.177"}}, {"species": "Br", "name": "bromine atom", "formula": "Br", "smiles": "[Br]", "spin": "doublet", "⟨S²⟩_in_ωB97M-V": 0.752}], "run_times": ["search over shapes, conformers and spins, with the learned potential OrbMol-v2, 2 runs (2 to 3 atoms): 10 to 13 s each on 4 vCPUs (AMD EPYC).", "PBE0-D3(BJ) relaxations and vibrations, in the DFT code, 3 runs (1 to 3 atoms): 7 to 172 s each on 4 vCPUs (AMD EPYC, Intel Xeon).", "single points in four functionals, with PBE0's charges and bond orders, in the DFT code, 3 runs (1 to 3 atoms): 12 to 38 s each on 4 vCPUs (AMD EPYC, Intel Xeon).", "CCSD(T) in a triple-zeta basis, and MP2 in a quadruple-zeta one, in the DFT code (3 atoms): 27 s on 8 vCPUs (AMD EPYC).", "CCSD(T) in a triple-zeta basis, and MP2 in a quadruple-zeta one, in the DFT code, 2 runs (1 to 2 atoms): 4 to 7 s each on 4 vCPUs (AMD EPYC).", "PBE0-D3(BJ) single points of the two unrelaxed fragments, in the DFT code (2 atoms): 6 s on 4 vCPUs (AMD EPYC)."]}